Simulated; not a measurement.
{"conductor": "RhAl (CsCl type)", "space_group": "Pm-3m (221)", "shape": "a free-standing (110) film", "atoms_in_the_bare_cut's_repeat": "Al3Rh3", "cover_on_the_upper_face": "H", "nominal_thickness_nm_at_r²SCAN's_lattice": 0.63, "series": ["The (110) films of RhAl (CsCl type), with H on the upper face", "Covers on the 0.63 nm (110) film of RhAl (CsCl type)"], "about": "The ballistic conductance counts the channels that are open along the current, with the atoms at rest. It's the most that this perfect periodic structure could pass, with ideal contacts, and isn't a resistivity: a real line conducts far less once it's longer than a mean free path, and roughness can scatter its surface's states most.", "method": "Plane-wave PAW DFT in VASP, in r²SCAN, PBEsol and RPBE, at 450 eV, with the datasets H, Al and Rh_pv, about 13 Å of vacuum and no dipole correction. The structure is r²SCAN's, and in PBEsol and RPBE it's scaled evenly to that method's own bulk volume, without being relaxed again. The self-consistent run, which gives the work function, has a Gaussian smearing of 0.06 eV, and k-points that span 60 Å or more. In its fixed potential we took the bands and their slopes at 515 k-points in r²SCAN, on a mesh that is 2 times as fine near the Fermi level. Our own script then continued each level linearly across its cell of that mesh, found the chemical potential at 300 K, and averaged the number of open channels over the electrons' energies. The bulk's values are calculated likewise, along the same direction. The nominal thickness is that of a layer that holds the conductor's atoms at the bulk's mean volume for an atom. The adsorption energy is over the bare film and half of a molecule of H2, at 0 K and with no zero-point energy, so a negative one binds. 1 fΩ m² is 10⁻¹⁵ Ω m², and one quantum is 77.5 µS.", "structure_found_by": "It's a flat cut through the crystal. It keeps r²SCAN's bulk lattice along its plane, in the shortest repeat. PBEsol relaxed all its atoms, both as cut and from a shaken start with no symmetry. The shaken one ended no lower, to within 4 meV, so r²SCAN then relaxed the other. Longer repeats and other packings weren't searched, so it needn't be the lowest form, and a real film might reconstruct or break up. One H atom in each repeat was then set on the upper face at 6 places in turn, and the whole film was shaken and relaxed in PBEsol. Those ended up to 1.17 eV apart, and r²SCAN relaxed the lowest, in any symmetry that it nearly had and that cost it no energy. It did the same for the next that was over 0.02 eV higher, and this is the lower of the two. Other coverages, other orders and starts beneath the face weren't tried. The cover has one atom in each repeat of the bare film, or 8.0 per nm². It's perfectly ordered, so it changes the bands but scatters nothing. Its atoms lie 3.0 Å apart, in rows that are 4.2 Å apart and run at 0° to [001] and 90° to [1-10]. r²SCAN's relaxation has 0.1 eV of smearing, and k-points that span 40 Å or more. With those it also tried a start with parallel moments and one with mixed signs. No moment of 0.1 μB stayed that lowers the cell by 3 meV, so the final runs start with no spin.", "tests": "Our sums gave free electrons' exact conductance within 1% in one, two and three dimensions, but they can miscount at a node or a small gap, usually upwards, unless the mesh there is very fine. Several metals' bulk conductances are within about 1% of those that a second code, our DFT code, gave by another method, and CoSi's and CuAl2's within 3%. A finer mesh moved most tested bulks' by at most about 1%. In seven films, of Cu, Ru, Mo, NiAl, MoP, CoSi and NbAs, a cutoff of 600 eV, 5 Å more vacuum, denser k-points or a finer mesh for the bands moved r²SCAN's conductance by at most 1.1%, its excess energy by 0.4% and its work function by 0.03 eV (0.7%). ", "lab_check": "The conductance hasn't been checked against measurements. The work functions missed our check, on 24 clean faces of ten elements, in films of 1.5 nm or more, against Derry, Kern and Worth's recommended values (as arXiv:1902.07811 quotes them). On average r²SCAN's were 0.28 eV (5.9%) off, PBEsol's 0.20 eV (4.2%) and RPBE's 0.41 eV (8.7%), mostly too low, where our mark was 5%. Their changes between faces were 38 to 43% off, against a mark of 35%, though about 89% had the right sign.", "results": {"r²SCAN": {"ballistic_conductance_along": {"[001]": {"in_quanta_of_2e2_over_h_per_nm_of_width": 6.16, "per_area_of_the_cross_section_per_fOhm_m2": 0.755, "the_bulk's_per_fOhm_m2": 0.469, "over_the_bulk's": 1.61, "over_the_bare_film's": 0.91, "quanta_with_the_chemical_potential_shifted_by_eV": {"-0.2": 6.59, "-0.1": 6.0, "+0.1": 6.03, "+0.2": 5.87}, "conductivity_over_the_bulk's_if_all_states_had_one_lifetime": 1.3}, "[1-10]": {"in_quanta_of_2e2_over_h_per_nm_of_width": 5.03, "per_area_of_the_cross_section_per_fOhm_m2": 0.617, "the_bulk's_per_fOhm_m2": 0.412, "over_the_bulk's": 1.5, "over_the_bare_film's": 0.951, "quanta_with_the_chemical_potential_shifted_by_eV": {"-0.2": 4.98, "-0.1": 5.3, "+0.1": 4.55, "+0.2": 4.12}, "conductivity_over_the_bulk's_if_all_states_had_one_lifetime": 1.15}}, "density_of_states_at_the_chemical_potential_per_eV_and_atom_of_the_conductor": 0.414, "the_bulk's_density_of_states": 0.217, "mean_of_the_two_faces'_work_functions_eV": 4.88, "adsorption_energy_eV_per_atom": -0.47}, "PBEsol": {"lengths_scaled_by": 0.9982, "ballistic_conductance_along": {"[001]": {"in_quanta_of_2e2_over_h_per_nm_of_width": 6.28, "per_area_of_the_cross_section_per_fOhm_m2": 0.772, "the_bulk's_per_fOhm_m2": 0.482, "over_the_bulk's": 1.6, "over_the_bare_film's": 0.914, "quanta_with_the_chemical_potential_shifted_by_eV": {"-0.2": 6.49, "-0.1": 6.27, "+0.1": 6.05, "+0.2": 5.84}, "conductivity_over_the_bulk's_if_all_states_had_one_lifetime": 1.27}, "[1-10]": {"in_quanta_of_2e2_over_h_per_nm_of_width": 4.94, "per_area_of_the_cross_section_per_fOhm_m2": 0.607, "the_bulk's_per_fOhm_m2": 0.423, "over_the_bulk's": 1.44, "over_the_bare_film's": 0.903, "quanta_with_the_chemical_potential_shifted_by_eV": {"-0.2": 4.89, "-0.1": 5.27, "+0.1": 4.55, "+0.2": 4.17}, "conductivity_over_the_bulk's_if_all_states_had_one_lifetime": 1.12}}, "density_of_states_at_the_chemical_potential_per_eV_and_atom_of_the_conductor": 0.419, "the_bulk's_density_of_states": 0.233, "mean_of_the_two_faces'_work_functions_eV": 4.91, "adsorption_energy_eV_per_atom": -0.63}, "RPBE": {"lengths_scaled_by": 1.0138, "ballistic_conductance_along": {"[001]": {"in_quanta_of_2e2_over_h_per_nm_of_width": 6.1, "per_area_of_the_cross_section_per_fOhm_m2": 0.738, "the_bulk's_per_fOhm_m2": 0.479, "over_the_bulk's": 1.54, "over_the_bare_film's": 0.928, "quanta_with_the_chemical_potential_shifted_by_eV": {"-0.2": 6.14, "-0.1": 5.95, "+0.1": 5.91, "+0.2": 5.69}, "conductivity_over_the_bulk's_if_all_states_had_one_lifetime": 1.22}, "[1-10]": {"in_quanta_of_2e2_over_h_per_nm_of_width": 4.87, "per_area_of_the_cross_section_per_fOhm_m2": 0.59, "the_bulk's_per_fOhm_m2": 0.42, "over_the_bulk's": 1.41, "over_the_bare_film's": 0.891, "quanta_with_the_chemical_potential_shifted_by_eV": {"-0.2": 4.77, "-0.1": 5.16, "+0.1": 4.41, "+0.2": 4.03}, "conductivity_over_the_bulk's_if_all_states_had_one_lifetime": 1.09}}, "density_of_states_at_the_chemical_potential_per_eV_and_atom_of_the_conductor": 0.454, "the_bulk's_density_of_states": 0.254, "mean_of_the_two_faces'_work_functions_eV": 4.7, "adsorption_energy_eV_per_atom": -0.26}}, "agreement_on_the_conductance_per_area": {"[001]": {"range_across_methods_as_percent_of_their_mean": 5, "it_is": "above the bulk's in every method"}, "[1-10]": {"range_across_methods_as_percent_of_their_mean": 5, "it_is": "above the bulk's in every method"}}, "inside_the_film": {"about": "In r²SCAN. The shares of the conductance along [001] weigh each state by its projections on the atoms' spheres, which favour d orbitals.", "layers": 3, "spacings_of_the_top_layers_in_the_bulk_and_here_A": [[2.105, 2.112], [2.105, 2.091]], "the_cover": {"atoms_per_nm2": 8.0, "height_over_the_conductor's_highest_atom_A": 1.01, "bonds_within_1.25_times_its_shortest_A": {"Rh": [1.84, 1.84], "Al": [2.03]}, "percent_of_the_conductance": 1.0}, "percent_of_the_conductance_by_layer_from_the_top": [["AlRh", 33.5], ["AlRh", 21.4], ["AlRh", 44.0]]}, "structure_in_r²SCAN": {"repeat_A": [[2.9774, 0.0, 0.0], [0.0, 4.2107, 0.0]], "currents'_directions": {"[001]": [1.0, 0.0, 0.0], "[1-10]": [0.0, 1.0, 0.0]}, "atoms_A": [["Al", 1.455, 2.176, 7.375], ["Rh", -0.034, 0.071, 7.509], ["Al", 1.455, 0.066, 9.52], ["Rh", -0.034, 2.171, 9.545], ["Al", 1.455, 2.157, 11.652], ["Rh", -0.034, 0.03, 11.637], ["H", 1.455, 0.395, 12.658]]}, "run_times": ["r²SCAN relaxation of a bulk crystal, in VASP, 2 runs (2 atoms): 19 to 41 s each on 16 vCPUs (AMD EPYC, Intel Xeon).", "r²SCAN bands of a bulk crystal, in VASP (2 atoms): 330 s on 16 vCPUs (AMD EPYC).", "PBEsol relaxation of a bulk crystal, in VASP, 2 runs (2 atoms): 8 to 13 s each on 16 vCPUs (AMD EPYC).", "PBEsol bands of a bulk crystal, in VASP (2 atoms): 99 s on 16 vCPUs (AMD EPYC).", "RPBE relaxation of a bulk crystal, in VASP, 2 runs (2 atoms): 7 to 17 s each on 16 vCPUs (Intel Xeon).", "RPBE bands of a bulk crystal, in VASP (2 atoms): 109 s on 16 vCPUs (AMD EPYC).", "PBEsol relaxation of a film, in VASP, 10 runs (6 to 7 atoms): 37 to 800 s each on 16 vCPUs (AMD EPYC, Intel Xeon).", "r²SCAN relaxation of a film, in VASP, 3 runs (6 to 7 atoms): 151 to 282 s each on 16 vCPUs (AMD EPYC).", "r²SCAN single point of a film, in VASP, 7 runs (6 to 7 atoms): 124 to 419 s each on 16 vCPUs (AMD EPYC, Intel Xeon).", "r²SCAN bands of a film, in VASP, 2 runs (6 to 7 atoms): 1,003 to 1,414 s each on 16 vCPUs (Intel Xeon).", "r²SCAN single point of a bulk crystal, in VASP (2 atoms): 133 s on 16 vCPUs (Intel Xeon).", "PBEsol bands of a film, in VASP, 2 runs (6 to 7 atoms): 495 to 882 s each on 16 vCPUs (AMD EPYC, Intel Xeon).", "PBEsol single point of a bulk crystal, in VASP (2 atoms): 116 s on 16 vCPUs (Intel Xeon).", "RPBE bands of a film, in VASP, 2 runs (6 to 7 atoms): 509 to 564 s each on 16 vCPUs (AMD EPYC, Intel Xeon).", "RPBE single point of a bulk crystal, in VASP (2 atoms): 53 s on 16 vCPUs (Intel Xeon).", "PBEsol relaxation of a film, in VASP, which ended unfinished (7 atoms): 924 s on 16 vCPUs (AMD EPYC).", "r²SCAN relaxation of a molecule, in VASP, 2 runs (2 atoms): 26 to 31 s each on 16 vCPUs (AMD EPYC).", "r²SCAN single point of a molecule, in VASP (2 atoms): 12 s on 16 vCPUs (AMD EPYC).", "PBEsol single point of a film, in VASP (6 atoms): 66 s on 16 vCPUs (AMD EPYC).", "PBEsol relaxation of a molecule, in VASP, 2 runs (2 atoms): 6 to 11 s each on 16 vCPUs (AMD EPYC, Intel Xeon).", "PBEsol single point of a molecule, in VASP (2 atoms): 7 s on 16 vCPUs (AMD EPYC).", "RPBE single point of a film, in VASP (6 atoms): 90 s on 16 vCPUs (AMD EPYC).", "RPBE relaxation of a molecule, in VASP, 2 runs (2 atoms): 6 to 25 s each on 16 vCPUs (AMD EPYC).", "RPBE single point of a molecule, in VASP (2 atoms): 8 s on 16 vCPUs (AMD EPYC)."]}